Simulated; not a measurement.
{"formula": "InGeSbO6", "space_group": "P4_2nm", "property": "surface energy and band edges", "of": {"face": "(1 0 1)", "terminations": ["O, with SbO at 0.24 Å beneath it as cut", "O, with GeO at 0.24 Å beneath it as cut"]}, "method": {"name": "r²SCAN on a slab", "program": "dft"}, "notes": ["The cut breaks 8.3 Ge–O (1.91 to 1.92 Å) and 8.3 Sb–O (2.00 Å) bonds per nm², for the two new faces together.", "The slab's two sides differ, so its energy and stress are their means, and any pair of numbers is in the order of the terminations.", "The slab is bare and stoichiometric. A learned potential (PET-OMat) chose its cut.", "The values leave out spin–orbit coupling.", "The remaining notes are on the crystal's structure and ground state.", "The gap of an oxide of Zn, Cd, In or tetravalent Sn in r²SCAN is often half the real one."], "caution": "Some of these results are doubtful; see the notes after them.", "structure": {"cell": {"a": 4.662, "c": 9.251}, "sites": [["In", "2a", 0, 0, 0], ["Ge", "2a", 0, 0, 0.332], ["Sb", "2a", 0, 0, 0.667], ["O", "4c", 0.1801, 0.1801, 0.4937], ["O", "4c", 0.1976, 0.1976, 0.1817], ["O", "4c", 0.2089, 0.2089, 0.8224]], "relaxed_in": "r²SCAN", "starting_structure": "a calculated one from the Alexandria database", "slab": {"atoms": 90, "thickness_A": 20.8, "surface_cell": {"a": 4.66, "b": 10.36, "gamma": 90.0}}}, "values": {"mean_surface_energy_J_per_m2": null, "ionisation_energy_eV": null, "electron_affinity_eV": null}, "ground_state": {"method": "r²SCAN", "program": "dft", "energy_above_hull_meV_per_atom": 46, "magnetic_order": "none"}, "notes_on_the_results": {"notes": ["As cut, the slab has an electric field inside, from a polar cut or from charge that passes between its sides, and it wasn't relaxed. Another termination of this face needn't have one. Such a field tilts a slab's levels, and makes its energy depend on its thickness. So its figures are unreliable, and none is given as a value."], "on_the_method": {"known_error": "None applies, since it gives no value."}}, "run_times": {"this_property": ["The learned potential PET-OMat, first guess at the structure, which DFT may not use (18 atoms): 11 s on 4 vCPUs (AMD EPYC).", "The learned potential PET-OMat, screening and relaxations of candidate slabs, 4 runs (at most 128 atoms): from 70 s (1 face) to 6.1 min (13 faces) on 16 vCPUs, summing to 12 min.", "r²SCAN relaxation in a fixed cell, 4 runs (cell with vacuum): from 18 s (54 atoms, 8 k-points, 6 steps) to 2.1 min (90 atoms, 8 k-points, 5 steps) on 16 vCPUs, summing to 3.9 min.", "r²SCAN single point, 11 runs: from 12 s (72 atoms, 6 k-points, cell with vacuum) to 29 min (144 atoms, 36 k-points, cell with vacuum) on 16 vCPUs, summing to 44 min.", "r²SCAN single point, 6 runs: from 7 s (18 atoms, 96 k-points) to 88 s (18 atoms, 220 k-points) on 4 vCPUs, summing to 4.3 min.", "r²SCAN single point with band energies, 2 runs (cell with vacuum): 1.9 min (108 atoms, 20 k-points, bands at 14 k-points) and 3.3 min (90 atoms, 15 k-points, bands at 22 k-points) on 16 vCPUs.", "r²SCAN single point with band energies (18 atoms, 75 k-points, bands at 1 k-point): 17 s on 4 vCPUs (Intel Xeon).", "HSE06 single point, 3 runs: from 25 s (18 atoms, 75 k-points) to 98 s (72 atoms, 6 k-points, cell with vacuum) on 16 vCPUs, summing to 3.3 min.", "Together these used 19 vCPU-hours.", "These runs were for 4 cuts of its faces together."]}}